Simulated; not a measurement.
{"material": "amorphous SiO₂/largely crystalline HfO₂ with an oxide layer of 75% Nd and 25% Sr", "family": "dipole layers between amorphous silica and largely crystalline hafnia", "design": {"dopant": "Nd", "codopant": "Sr", "share": 25}, "added_cations_1e14_per_cm2": {"Nd": 5.44, "Sr": 1.81}, "method": "Learned potentials made this structure. NEP89 quenched the two films, and PET-MAD relaxed them, and then, with every mass set to 25 u, melted the middle of the stack at 5000 K, held it at 3200 K for 4.5 ps, cooled it to 1400 K in 9 ps and then to 100 K, and relaxed it. r²SCAN in our DFT code at 500 eV (PAW, Γ point, dipole correction) then relaxed it for up to 12 steps, towards 0.12 eV/Å. Atoms tagged 0 stayed where the potentials put them, and those tagged 2 moved as one body. The undoped stacks' and crystalline oxides' values were calculated beforehand in our DFT code, with the same PAW files. A threshold shift is the vacuum step of a blank, which is the same stack with a layer of HfO₂, less this stack's. The learned potential is poor for open 4f shells, so it melted La in place of Nd, and only the DFT relaxation tells the two apart. There Nd is trivalent, with its 4f electrons held in the core, so their levels are left out of the gap.", "check_against_measurements": "This method missed its check: for six elements, differences between mean shifts were 0.32 V off, where 0.25 was allowed and predicting no change gives 0.44. That supports a large change's direction, and not its size. The other quantities are unchecked. No measured shift was compared for Nd. Measured with Sr alone, in other stacks: the most negative of five caps of unknown dose (Kirsch et al., Applied Physics Letters, 2008), whose shifts were 0.25 to 0.6 V in size (Sivasubramani et al., VLSI Symposium 2007).", "limits": "There is no silicon channel, gate metal or fixed charge, and the layer was put at the interface by hand. The potentials have no explicit long-range electrostatics. PET-MAD's energies favour large dipoles more than r²SCAN's do, so it probably exaggerates differences between layers. The slab's free faces can set its gap. The melt's height is fixed by an assumed volume for each oxide, which the added thickness mostly repeats.", "note": "This is one small glass. Its step scatters from glass to glass by 0.6 to 1.2 V, depending on the layer, so only the mean of many is a prediction. A state's shares are as our DFT code divides it among the atoms, and another division would give other shares.", "caution": "Some of these results are doubtful; see the notes after them.", "zero_of_the_shifts": "The blank only adds HfO₂ to HfO₂, which should shift nothing, yet its vacuum step lies 0.26 ± 0.05 V from that of the stack with no layer, for an unknown cause. So the zero of these shifts is unsure by about that much, and those from the blank were mostly more negative than the measured ones.", "threshold_shift_of_all_cells_V": {"mean": -0.916, "standard_error": 0.079, "cells": 127, "mean_from_the_stack_with_no_layer": -0.652}, "r2SCAN": {"vacuum_step_hafnia_less_silica_eV": -0.515, "slab_gap_eV": 3.861, "highest_filled_state_shares": {"Si": 0.0, "O": 0.95, "Hf": 0.05, "Sr": 0.0, "Nd": 0.0}, "lowest_empty_state_shares": {"Si": 0.04, "O": 0.55, "Hf": 0.12, "Sr": 0.07, "Nd": 0.22}, "threshold_shift_V": -0.958, "largest_force_left_eV_per_angstrom": 0.883, "dopants": {"Nd": {"effective_coordination_number": 4.94, "oxygen_bond_angstrom": 2.377, "share_of_its_oxygens_on_Si": 0.4, "share_of_its_oxygens_on_Hf": 0.67}, "Sr": {"effective_coordination_number": 4.68, "oxygen_bond_angstrom": 2.442, "share_of_its_oxygens_on_Si": 1.0, "share_of_its_oxygens_on_Hf": 0.09}}, "Si_O_Si_bridges": 40, "oxygens_on_one_Si": 16, "O_O_bonds": 0}, "structure_from_the_learned_potentials": {"cell_angstrom": [10.5, 10.5, 29.0], "elements": "Si Si O O O O O Si O O Si O O O Si O O O Si O O Si Si O O O O Si O O O O Si O Si O Si O Si O O O O O Si O Si Si Si O O Si Si O O O O O O Si O O O O O Si O Si Si O Si O O O O Hf O Hf Hf Hf O O O O O O Hf Hf Hf O O O Hf Hf Hf O O O O O Hf O O O O Hf Hf O O Hf O Hf O O O Hf Hf O O O Hf Hf O O Hf O Hf Hf O Hf O Hf O O O O O O O O O O O O Sr O Sr O O O Nd O Nd Nd Nd Nd O Nd O O O O O", "tags": "0001110101000000110010010001101100011110110111111000000001011011000101102221221221121121121221121121222211112222121212121211112221221111111122221111111111111111111", "positions_angstrom": [[7.484, 8.54, 6.127], [7.099, 0.85, 6.116], [1.597, 6.34, 5.785], [7.504, 7.464, 14.996], [7.944, 9.55, 11.316], [7.467, 1.593, 11.796], [4.735, 9.194, 8.794], [1.605, 9.381, 11.477], [6.748, 2.186, 5.249], [9.872, 2.742, 11.38], [2.865, 2.581, 6.252], [6.34, 3.605, 7.36], [8.898, 7.745, 6.174], [1.711, 3.65, 5.815], [1.023, 4.974, 6.426], [5.766, 0.5, 7.015], [9.8, 7.274, 12.952], [0.369, 9.793, 14.475], [5.43, 6.338, 5.89], [4.28, 2.982, 5.612], [4.661, 6.797, 10.375], [6.027, 9.98, 8.266], [9.657, 0.68, 7.946], [8.53, 4.853, 16.458], [5.428, 6.012, 7.506], [2.886, 7.628, 7.742], [1.308, 4.886, 8.028], [3.629, 4.056, 15.62], [0.748, 6.467, 10.767], [9.919, 5.189, 6.234], [6.494, 0.267, 9.622], [1.212, 5.521, 13.231], [6.574, 5.019, 8.142], [10.076, 2.051, 8.74], [5.82, 3.424, 5.819], [1.492, 3.263, 9.958], [6.763, 0.256, 11.286], [4.141, 7.606, 18.022], [0.761, 6.789, 12.392], [6.456, 7.503, 5.461], [5.096, 4.58, 11.83], [9.631, 4.706, 9.721], [7.07, 8.876, 7.675], [8.938, 7.443, 10.17], [4.829, 5.261, 10.351], [6.336, 4.808, 9.714], [0.07, 2.016, 16.474], [5.094, 4.96, 13.424], [9.125, 9.064, 10.332], [3.097, 2.569, 7.851], [2.08, 8.963, 5.655], [1.762, 10.338, 6.486], [2.645, 7.499, 6.137], [8.332, 1.097, 7.135], [2.472, 10.2, 7.93], [7.482, 9.965, 5.315], [10.321, 6.966, 8.185], [2.533, 8.968, 10.18], [4.007, 6.961, 5.448], [10.067, 6.329, 9.689], [1.946, 0.219, 12.25], [2.395, 1.121, 5.731], [9.328, 9.954, 8.978], [3.707, 4.495, 9.478], [0.201, 0.15, 6.815], [9.241, 6.435, 7.064], [7.943, 5.784, 7.755], [10.376, 3.169, 9.934], [3.154, 8.936, 8.663], [0.002, 9.448, 11.152], [2.433, 3.818, 8.782], [5.884, 4.93, 5.163], [5.664, 4.088, 21.821], [5.667, 7.589, 21.814], [8.192, 0.595, 22.015], [8.238, 8.861, 18.438], [8.189, 7.593, 22.012], [4.408, 0.588, 23.398], [3.107, 9.276, 18.478], [9.658, 4.091, 23.41], [2.938, 7.585, 22.005], [1.448, 8.05, 17.964], [9.732, 9.602, 19.491], [0.417, 0.601, 21.817], [5.791, 9.924, 15.547], [4.423, 5.81, 19.877], [4.409, 4.086, 23.404], [5.757, 0.38, 19.624], [0.93, 9.235, 16.244], [5.698, 2.34, 23.778], [1.841, 8.054, 12.449], [0.414, 4.089, 21.827], [9.658, 7.592, 23.399], [6.794, 3.954, 15.987], [8.337, 5.255, 18.531], [3.258, 2.334, 23.833], [1.883, 9.287, 20.133], [8.361, 10.351, 14.258], [0.45, 9.343, 23.761], [3.433, 2.524, 16.162], [1.826, 9.339, 22.294], [0.416, 7.587, 21.816], [2.942, 0.592, 22.008], [3.259, 9.336, 23.819], [6.992, 0.061, 18.026], [7.604, 0.415, 16.014], [5.528, 4.098, 19.726], [6.779, 7.432, 18.03], [8.508, 5.847, 23.832], [9.661, 0.593, 23.401], [5.669, 0.599, 21.819], [1.822, 2.339, 22.307], [0.098, 7.428, 15.632], [5.697, 9.34, 23.766], [1.645, 2.126, 19.93], [7.074, 5.841, 22.303], [2.563, 2.163, 18.179], [8.189, 4.092, 22.024], [1.453, 6.133, 20.107], [3.259, 5.842, 23.829], [5.545, 7.446, 19.663], [7.076, 9.343, 22.302], [9.25, 3.81, 19.303], [4.769, 6.494, 13.757], [9.134, 8.386, 14.515], [6.474, 2.25, 20.117], [4.407, 7.586, 23.393], [1.822, 5.836, 22.306], [8.511, 9.342, 23.83], [0.427, 7.887, 19.762], [0.448, 5.843, 23.778], [7.074, 2.343, 22.309], [2.399, 5.017, 15.99], [6.42, 2.048, 15.569], [7.006, 9.232, 20.164], [4.554, 9.224, 19.898], [6.972, 5.731, 20.127], [4.011, 3.858, 14.038], [4.958, 4.859, 16.202], [6.589, 4.515, 13.978], [8.51, 2.341, 23.837], [5.698, 5.84, 23.77], [0.45, 2.338, 23.78], [2.938, 4.088, 22.021], [7.66, 3.851, 11.662], [0.15, 2.422, 14.906], [4.416, 8.246, 12.039], [6.62, 4.153, 18.041], [9.029, 9.371, 16.628], [3.975, 0.702, 18.474], [9.923, 1.691, 19.674], [0.828, 3.161, 17.385], [5.503, 7.568, 15.865], [0.209, 5.109, 15.181], [2.665, 5.715, 18.34], [4.403, 0.809, 14.673], [9.014, 1.742, 16.874], [10.128, 0.982, 12.968], [5.508, 10.351, 12.23], [2.92, 9.568, 16.298], [3.817, 3.558, 18.76], [0.934, 0.72, 17.144], [9.328, 7.051, 18.768]]}, "structure_after_r2SCAN": {"cell_angstrom": [10.5, 10.5, 29.0], "elements": "Si Si O O O O O Si O O Si O O O Si O O O Si O O Si Si O O O O Si O O O O Si O Si O Si O Si O O O O O Si O Si Si Si O O Si Si O O O O O O Si O O O O O Si O Si Si O Si O O O O Hf O Hf Hf Hf O O O O O O Hf Hf Hf O O O Hf Hf Hf O O O O O Hf O O O O Hf Hf O O Hf O Hf O O O Hf Hf O O O Hf Hf O O Hf O Hf Hf O Hf O Hf O O O O O O O O O O O O Sr O Sr O O O Nd O Nd Nd Nd Nd O Nd O O O O O", "tags": "0001110101000000110010010001101100011110110111111000000001011011000101102221221221121121121221121121222211112222121212121211112221221111111122221111111111111111111", "positions_angstrom": [[7.484, 8.54, 6.127], [7.099, 0.85, 6.116], [1.597, 6.34, 5.785], [7.566, 7.23, 14.866], [7.989, 9.624, 11.259], [7.086, 1.618, 11.967], [4.735, 9.194, 8.794], [1.625, 9.229, 11.462], [6.748, 2.186, 5.249], [9.825, 2.532, 11.362], [2.865, 2.581, 6.252], [6.34, 3.605, 7.36], [8.898, 7.745, 6.174], [1.711, 3.65, 5.815], [1.023, 4.974, 6.426], [5.766, 0.5, 7.015], [9.798, 7.049, 12.781], [0.566, 9.422, 14.37], [5.43, 6.338, 5.89], [4.28, 2.982, 5.612], [4.685, 6.801, 10.358], [6.027, 9.98, 8.266], [9.657, 0.68, 7.946], [8.956, 4.517, 16.361], [5.428, 6.012, 7.506], [2.886, 7.628, 7.742], [1.308, 4.886, 8.028], [3.958, 3.708, 15.557], [0.81, 6.365, 10.666], [9.919, 5.189, 6.234], [6.509, 0.308, 9.577], [1.255, 5.291, 13.105], [6.574, 5.019, 8.142], [10.076, 2.051, 8.74], [5.82, 3.424, 5.819], [1.487, 3.24, 9.969], [6.713, 0.217, 11.226], [4.379, 7.102, 17.932], [0.78, 6.579, 12.31], [6.456, 7.503, 5.461], [5.163, 4.594, 11.813], [9.618, 4.645, 9.759], [7.07, 8.876, 7.675], [8.945, 7.424, 10.147], [4.845, 5.265, 10.35], [6.348, 4.803, 9.705], [0.398, 1.571, 16.416], [5.253, 4.887, 13.42], [9.157, 9.042, 10.307], [3.097, 2.569, 7.851], [2.08, 8.963, 5.655], [1.762, 10.338, 6.486], [2.645, 7.499, 6.137], [8.332, 1.097, 7.135], [2.472, 10.2, 7.93], [7.482, 9.965, 5.315], [10.321, 6.966, 8.185], [2.536, 8.879, 10.157], [4.007, 6.961, 5.448], [10.06, 6.281, 9.672], [2.01, 0.046, 12.248], [2.395, 1.121, 5.731], [9.373, 9.938, 8.963], [3.708, 4.475, 9.507], [0.201, 0.15, 6.815], [9.241, 6.435, 7.064], [7.943, 5.784, 7.755], [10.375, 3.1, 9.978], [3.154, 8.936, 8.663], [0.024, 9.353, 11.155], [2.43, 3.815, 8.799], [5.884, 4.93, 5.163], [5.934, 3.584, 21.648], [5.936, 7.085, 21.641], [8.462, 0.091, 21.842], [8.472, 8.396, 18.254], [8.459, 7.089, 21.839], [4.677, 0.085, 23.225], [3.325, 8.77, 18.374], [9.927, 3.587, 23.237], [3.207, 7.082, 21.832], [1.668, 7.504, 17.815], [9.986, 9.132, 19.299], [0.687, 0.098, 21.643], [6.027, 9.881, 15.288], [4.73, 5.309, 19.764], [4.679, 3.583, 23.23], [5.999, -0.116, 19.46], [1.203, 8.74, 16.059], [5.967, 1.837, 23.605], [1.851, 7.863, 12.389], [0.683, 3.585, 21.654], [9.928, 7.088, 23.226], [7.146, 3.844, 15.836], [8.706, 4.7, 18.465], [3.528, 1.831, 23.659], [2.098, 8.783, 19.983], [8.591, 10.093, 14.139], [0.719, 8.84, 23.588], [3.825, 2.141, 15.944], [2.096, 8.836, 22.12], [0.685, 7.084, 21.643], [3.211, 0.088, 21.834], [3.529, 8.833, 23.646], [7.191, -0.412, 17.839], [7.875, 0.134, 15.942], [5.841, 3.613, 19.54], [6.959, 7.065, 17.8], [8.778, 5.343, 23.658], [9.931, 0.089, 23.228], [5.938, 0.095, 21.646], [2.092, 1.835, 22.133], [0.254, 7.005, 15.441], [5.967, 8.836, 23.592], [1.982, 1.596, 19.733], [7.344, 5.337, 22.13], [2.915, 1.684, 17.983], [8.459, 3.588, 21.851], [1.68, 5.613, 19.942], [3.529, 5.338, 23.656], [5.823, 6.963, 19.494], [7.346, 8.84, 22.129], [9.567, 3.229, 19.202], [4.796, 6.357, 13.841], [9.224, 8.078, 14.441], [6.701, 1.753, 19.932], [4.676, 7.082, 23.22], [2.091, 5.332, 22.133], [8.78, 8.838, 23.657], [0.651, 7.362, 19.586], [0.718, 5.34, 23.604], [7.343, 1.839, 22.135], [2.687, 4.622, 15.931], [7.066, 1.952, 15.312], [7.263, 8.749, 19.985], [4.794, 8.728, 19.766], [7.274, 5.244, 19.953], [4.291, 3.63, 13.946], [5.234, 4.547, 16.152], [6.781, 4.473, 13.861], [8.78, 1.838, 23.664], [5.967, 5.336, 23.597], [0.719, 1.835, 23.607], [3.208, 3.584, 21.848], [7.744, 3.839, 11.655], [0.375, 2.044, 14.861], [4.38, 8.095, 12.158], [6.977, 3.734, 17.867], [9.231, 8.982, 16.457], [4.241, 0.171, 18.296], [10.299, 1.076, 19.512], [1.204, 2.737, 17.237], [5.552, 7.558, 15.817], [0.545, 4.705, 15.14], [3.009, 5.241, 18.268], [5.232, 1.003, 14.051], [9.402, 1.249, 16.937], [10.355, 0.745, 13.031], [5.45, 10.169, 12.093], [3.202, 8.82, 16.176], [4.134, 3.104, 18.569], [1.314, 0.251, 16.964], [9.529, 6.582, 18.627]]}, "notes_on_the_results": {"known_limit": "Where our DFT code holds a lanthanide's 4f shell in the core, it uses pslibrary's PAW files with an added f projector. That projector was set by agreement with VASP, so a repeat in VASP isn't wholly independent. "}, "run_times": ["melt and quench of 2 cells with the learned potential PET-MAD, 64 runs (163 atoms): 2,033 to 6,012 s each on 4 vCPUs (AMD EPYC, Intel Xeon).", "r²SCAN relaxation in our DFT code, 127 runs (163 atoms): 137 to 803 s each on 16 vCPUs (AMD EPYC, Intel Xeon).", "HSE06 single point in our DFT code, 4 runs (163 atoms): 498 to 912 s each on 16 vCPUs (AMD EPYC, Intel Xeon)."]}